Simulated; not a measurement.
{"film": "amorphous Al₂SiO₅", "guest": "Rb", "method": "Plane-wave PAW DFT in our DFT code, at Γ, in fixed periodic cells with one added atom of the guest. Many starts were proposed by a learned potential, and r²SCAN found every structure here, with a cutoff of 330 eV, coarse grids and a held total spin. Energies are single points at those structures, with a free spin and the program's search for lower electronic states, in r²SCAN, r²SCAN+rVV10 and PBEsol at 570 eV, and in HSE06 and DD-PBE0 at 510 eV. (The cutoffs are smooth, and the program's warnings quote their upper ends, 10% higher.) Another method may prefer another site, spin or path than r²SCAN's. DD-PBE0 is PBE0 with 1/ε∞ of exact exchange, here 0.39. A full shell with a wide gap was tested for a magnetic state only in r²SCAN. There is no spin–orbit coupling, and no thermal or zero-point term. A cell's highest filled and lowest empty Kohn–Sham levels are given where they lie at the guest, shifted for its images, which can put them outside the gap.", "cells": "The film is modelled by 6 periodic cells, with no surface, which were chosen from 8 for a low energy, a wide gap and few dangling bonds. First the learned potential PET-MAD-S 1.6 quenched them from the melt at a median rate of about 70 K/ps, with springs to keep hot anions from pairing. r²SCAN, in an earlier build of our DFT code, then aged each by keeping whichever of over 100 local disturbances lowered it, and r²SCAN+rVV10 relaxed it to zero stress. This record uses 2 of them.", "check_against_measurements": "We found no measured energy of solution or charge level to check these against. Ten ions' bonds in silica, two silicate glasses and As₂Se₃ were a mean of 3.7% from those in X-ray absorption, and mostly too long, which missed our mark of 3%. The measured ions have compensating charges nearby, which these lack, and six are in a glass of another composition.", "known_errors": "Cells scatter by a median 0.14 eV, and in 10 trials another seed's first search moved the stablest energy by a mean of 0.15 eV (each about 6% of a typical one), and at worst by 0.65 eV. In cells four times as large, 9 energies at charge +1 moved by a mean of 0.02 eV (about 1%), 16 at +2 by 0.10 eV (2%), and 10 at higher charges by 0.25 eV (5%), and at worst by 0.53 eV. About a tenth of charged sites have a potential that is centred away from the guest, and can be further off. VASP's r²SCAN, at the same structures, differed from 21 energies of solution by a mean of 0.04 eV (1.5%). A search twice as hard found a site over 0.1 eV lower for 16 of 81 charges, and ended that much higher for 3. Real films have rarer and deeper sites, and other defects, than a few small cells do, and their density may differ.", "film_alone": {"atoms_in_a_cell": {"Al": 28, "O": 70, "Si": 14}, "density_g_per_cm3": 2.85, "r²SCAN_permittivity_at_Γ_as_a_median_of_three_cells": {"static": 6.53, "optical": 2.55}, "gap_at_Γ_eV": {"r²SCAN": 4.64, "r²SCAN+rVV10": 4.55, "PBEsol": 3.92, "HSE06": 5.75, "DD-PBE0": 7.94}}, "definitions": "An energy of solution is that of moving one atom from its own crystal (bcc Rb, relaxed in each semilocal method on a dense mesh), or from the vacuum, to the lowest site found in a cell. Any electrons go to or from the middle of that method's gap. A real contact sets another Fermi level, and each eV higher adds the charge × 1 eV, so a negative energy needn't mean that the metal dissolves. A charge is the whole cell's, and needn't be the guest's oxidation state. Its images are corrected by Kumagai and Oba's scheme. Charges from 0 to +1 were tried. A learned potential relaxed over 100 starts in a cell, in its voids and its bonds, and at each charge r²SCAN relaxed the lowest few and some others. The guest replaces no atom, so a slow reaction with the film could end lower. A charge has values only if r²SCAN leaves no loose electron, hole or spin in the film in at least half of the cells, though the film's own bonds may take up or give a pair of electrons. A level under 0 or over the gap lies in a band. Two of the film's atoms count as bonded up to 0.33 Å over their covalent radii's sum, unless both are Si, Ge, B or P and they share two or more N, O or C neighbours. A bond is listed as broken or made only if their distance also changes by over 0.5 Å, and a metal's contacts with metals, Si or Ge aren't listed.", "stablest_charge_at_mid-gap": {"r²SCAN": "+1", "r²SCAN+rVV10": "+1", "PBEsol": "+1", "HSE06": "+1", "DD-PBE0": "+1"}, "its_mean_energy_of_solution_eV": {"from_its_crystal": {"r²SCAN": -1.99, "r²SCAN+rVV10": -2.31, "PBEsol": -1.89}, "from_the_free_atom": {"r²SCAN": -2.73, "r²SCAN+rVV10": -3.13, "PBEsol": -2.72, "HSE06": -2.67, "DD-PBE0": -3.07}}, "references'_moments_μB": {"the_free_atom": 1.0}, "methods_agree_on": {"the_sign_from_its_crystal": true, "the_sign_from_the_free_atom": true}, "by_charge": {"+1": {"mean_from_its_crystal_eV": {"r²SCAN": -1.99, "r²SCAN+rVV10": -2.31, "PBEsol": -1.89}, "mean_from_the_free_atom_eV": {"r²SCAN": -2.73, "r²SCAN+rVV10": -3.13, "PBEsol": -2.72, "HSE06": -2.67, "DD-PBE0": -3.07}, "r²SCAN_lowest_sites": {"cell 1": {"from_its_crystal_eV": -1.78, "charge_correction_in_that_eV": 0.35, "film's_bonds_changed": "none", "neighbours_Å": "O 2.55, O 2.64, O 2.65, O 2.71, O 2.73, O 2.87, O 3.06", "guest's_Bader_charge_e": 0.87, "cell's_moment_μB": 0, "atoms_within_3.6_Å_of_the_guest_xyz": "O 0.50 -2.00 -1.51; O 0.27 -0.88 2.47; O -0.83 2.51 0.17; O 2.44 1.02 -0.56; O -2.22 0.14 1.57; O -1.70 -0.75 -2.19; O 2.25 0.65 1.97; Si -0.45 -1.61 -2.75; Si 2.78 1.70 0.85; Si 1.19 0.33 3.14; Al -2.80 -1.49 1.37; Si 0.51 3.50 0.18; Si -1.86 2.87 -1.04; O 1.74 2.96 1.05"}, "cell 2": {"from_its_crystal_eV": -2.2, "charge_correction_in_that_eV": 0.3, "film's_bonds_changed": {"broken": {"Al–O": 1, "Si–O": 1}, "made": {"Si–O": 1}}, "neighbours_Å": "O 2.65, O 2.73, O 2.80, O 2.82, O 2.84, O 2.90, O 2.94, O 3.10, O 3.16, O 3.42, O 3.43", "guest's_Bader_charge_e": 0.86, "cell's_moment_μB": 0, "atoms_within_3.6_Å_of_the_guest_xyz": "O -2.23 -1.09 -0.92; O -0.01 -1.66 -2.16; O 0.26 -1.63 2.26; O 2.10 0.07 1.88; O 0.94 1.50 -2.22; O 1.43 2.38 0.84; O -1.21 2.43 1.12; Si 2.65 1.28 0.98; O 2.96 0.76 -0.51; O 1.12 -2.95 -0.06; Si 0.09 3.30 0.76; Si -3.36 -0.19 -0.31; Al -1.71 -1.41 -2.56; O -3.08 1.43 -0.40; Si 0.99 -2.82 -1.67; O -1.37 0.37 -3.13; O -3.18 -0.19 1.34; Si 1.83 -1.27 2.69; Al 0.15 -3.23 1.38"}}}}, "charges_with_no_value": {"0": "In r²SCAN an electron lies in the film, away from the guest, in most or all of the cells."}, "run_times": ["the guest's starting places, by geometry alone, 2 runs: 5 to 7 s each on 4 vCPUs (AMD EPYC 9755).", "relaxations with a learned potential, and not DFT, 8 runs (113 atoms): 3 to 19 s each on one shared H100.", "relaxations at each charge, in r²SCAN at the searches' cutoff, in our DFT code, 2 runs (113 atoms): 28 to 44 s each on one H100.", "single points in r²SCAN, then r²SCAN+rVV10, then PBEsol, with the search for lower states, in our DFT code, 4 runs (112 to 113 atoms): 40 to 91 s each on 8 vCPUs (AMD EPYC, AMD EPYC 9755).", "single points in HSE06, then DD-PBE0, with the search for lower states, in our DFT code, 2 runs (112 atoms): 13 to 15 s each on one H200.", "single points in HSE06, then DD-PBE0, with the search for lower states, in our DFT code, 2 runs (113 atoms): 13 to 14 s each on one H100.", "relaxations of the film with the guest taken out, in r²SCAN at the searches' cutoff, in our DFT code, 2 runs (112 atoms): 62 to 94 s each on 4 vCPUs (AMD EPYC 9755).", "single points in r²SCAN, with the search for lower states, in our DFT code (112 atoms): 50 s on 8 vCPUs (AMD EPYC 9755).", "the free atom in r²SCAN, in our DFT code (1 atoms): 24 s on 8 vCPUs (AMD EPYC).", "the free atom in r²SCAN+rVV10, in our DFT code (1 atoms): 31 s on 8 vCPUs (AMD EPYC).", "the free atom in PBEsol, in our DFT code (1 atoms): 10 s on 8 vCPUs (AMD EPYC).", "the free atom in HSE06, in our DFT code (1 atoms): 27 s on 8 vCPUs (AMD EPYC).", "the free atom in DD-PBE0, in our DFT code (1 atoms): 109 s on 8 vCPUs (AMD EPYC 9755).", "the guest's own crystal, relaxed in r²SCAN, in our DFT code (1 atoms): 12 s on 8 vCPUs (AMD EPYC).", "the guest's own crystal, relaxed in r²SCAN+rVV10, in our DFT code (1 atoms): 15 s on 8 vCPUs (AMD EPYC).", "the guest's own crystal, relaxed in PBEsol, in our DFT code (1 atoms): 9 s on 8 vCPUs (AMD EPYC)."]}